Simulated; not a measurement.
{"formula": "Sn3GeO8", "space_group": "Immm", "property": "core-level shift in X-ray photoemission", "of": {"line": "O 1s", "reference": "IrO₂, in space group 136"}, "method": {"name": "r²SCAN without spin–orbit coupling, with a core electron taken out of one atom in a supercell of 48 atoms, and the valence electrons relaxed (ΔSCF). Our own script subtracts the reference crystal's result", "program": "VASP 6.6.1, with our DFT code and pydefect 0.10.1 for a charged supercell's images", "known_error": "In our tests on 16 lines of oxides with a gap, 11 shifts were 0.4 to 1.5 eV above the measured ones, by 1.1 on average, and the others, which were Ti's and those of the narrow-gap Bi₂O₂Se, were up to 0.8 below them."}, "notes": ["The hole leaves the supercell charged. The screening part includes a correction of +0.61 eV for its periodic images, with the electrons' permittivity of 4.0 to 4.4 that our DFT code gives in r²SCAN.", "Counted from the valence band's top, as the known error's measurements of such crystals are too, a shift tells as much of that top as of the atom's charge. Counted from the Fermi level, as most spectra are, the line would lie higher by up to that top's real distance from the conduction band. The top is r²SCAN's, whose error differs between kinds of state, so a small shift between two crystals with unlike tops may be the functional's.", "The sites of O are numbered as the structure lists them, and a value without a site is the mean over its atoms.", "A positive shift is a higher binding energy than the reference's. The initial-state part is from the level's depth in the ground state, and the screening part is positive where the hole is screened less well than in the reference. Satellites, vibrations and surfaces are left out.", "The level's depth is from the crystal's own cell, and the screening part from two runs of the supercell with the same settings, with the hole and without. There the hole's atom is a species of its own, and the others may have softer PAW files.", "The reference was calculated at its measured structure.", "The remaining notes are on the crystal's structure and ground state.", "The gap of an oxide of Zn, Cd, In or tetravalent Sn in r²SCAN is often half the real one."], "structure": {"cell": {"a": 6.239, "b": 6.609, "c": 6.627}, "sites": [["Sn", "2a", 0, 0, 0], ["Sn", "4f", 0.2494, 0.5, 0], ["Ge", "2b", 0, 0.5, 0.5], ["O", "4g", 0, 0.3028, 0], ["O", "4h", 0, 0.2028, 0.5], ["O", "8m", 0.2675, 0, 0.1874]], "relaxed_in": "r²SCAN", "starting_structure": "an ordered model of a disordered alloy, made by putting other elements into a structure from the Materials Project or the Crystallography Open Database and relaxing it with the learned potential PET-OMat"}, "values": {"binding_energy_from_the_valence_band_top_eV": 528.73, "binding_energy_shift_eV": -1.27, "initial_state_part_eV": -2.98, "screening_part_eV": 1.71, "binding_energy_from_the_valence_band_top_by_site_eV": {"O1": 528.77, "O2": 528.81, "O3": 528.68}, "binding_energy_shift_by_site_eV": {"O1": -1.23, "O2": -1.19, "O3": -1.32}, "initial_state_part_by_site_eV": {"O1": -3.06, "O2": -2.83, "O3": -3.01}, "screening_part_by_site_eV": {"O1": 1.83, "O2": 1.63, "O3": 1.69}, "counted_from": "the valence band's top", "reference_counted_from": "the Fermi level"}, "ground_state": {"method": "r²SCAN", "program": "our DFT code", "energy_above_hull_meV_per_atom": 35, "magnetic_order": "none"}, "run_times": {"this_property": ["Our DFT code, r²SCAN DFPT permittivity and Born charges with their ground state (12 atoms, 5×5×5 k-mesh, further k-points of its own for the field's response): 25 s on 16 vCPUs (AMD EPYC).", "pydefect, image-charge correction: 2 s on 4 vCPUs (AMD EPYC).", "Its runs, timed or not, include those on its reference."]}}